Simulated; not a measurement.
{"formula": "Sr3ScP3", "space_group": "Pnma", "property": "relaxed structure and formation energy", "method": {"name": "r²SCAN+rVV10", "program": "dft", "known_error": "On compounds with a large volume per atom in our tests, it missed measured formation enthalpies by 0.06 eV per atom and volumes by 1.7% on average. Its competing phases and elements may have used any of our builds. Put on one zero, their energies agreed within 0.13 meV per atom in nine of ten, but about one magnetic run in fifty ended in another state."}, "notes": ["A learned potential took the relaxation's first steps, and DFT finished it. No distortion of lower symmetry was looked for, except any that an order of spins or orbitals brings, so the crystal may be unstable against one.", "The hull is built from a list of measured and predicted phases of these elements, in the same method. Most of those were relaxed by a learned potential and then loosely by DFT, which in a few left the potential's cell as it was.", "In our tests the cohesive energies of 22 transition metals missed by 0.4 eV per atom on average, and a compound carries its elements' errors in proportion.", "A label such as Sr1 counts that element's sites, in the structure's order.", "Our list of phases has no other structure of this formula, so none was compared.", "The gap in r²SCAN+rVV10 is typically 20 to 30% too narrow, by our tests."], "structure": {"cell": {"a": 12.593, "b": 4.377, "c": 14.047}, "sites": [["Sr", "4c", 0.0743, 0.25, 0.0989], ["Sr", "4c", 0.2697, 0.25, 0.2921], ["Sr", "4c", 0.351, 0.25, 0], ["Sc", "4c", 0.049, 0.25, 0.7036], ["P", "4c", 0.0408, 0.25, 0.3552], ["P", "4c", 0.0969, 0.25, 0.8814], ["P", "4c", 0.2368, 0.25, 0.6314]], "relaxed_in": "r²SCAN+rVV10", "before_relaxation": {"source": "a guess, made by putting other elements into another crystal's structure, and relaxing or resizing it with learned potentials", "space_group": "Pnma", "cell": {"a": 12.702, "b": 4.396, "c": 14.037}, "sites": [["Sr", "4c", 0.0755, 0.25, 0.0993], ["Sr", "4c", 0.2723, 0.25, 0.2944], ["Sr", "4c", 0.3534, 0.25, 0.0021], ["Sc", "4c", 0.0477, 0.25, 0.7034], ["P", "4c", 0.0421, 0.25, 0.3537], ["P", "4c", 0.0941, 0.25, 0.8818], ["P", "4c", 0.2351, 0.25, 0.6315]]}}, "values": {"formation_energy_eV_per_atom": -1.416, "energy_above_hull_meV_per_atom": 0, "cohesive_energy_eV_per_atom": 4.37, "band_gap_eV": 1.55, "gap_is_direct": false, "least_direct_gap_eV": 1.73, "density_g_per_cm3": 3.44, "volume_Å3_per_atom": 27.65, "magnetic_order": "none", "dimensions_of_bonding": 3, "is_polar": false, "nearest_neighbours_Å": {"Sc–P": 2.57, "Sr–P": 3.02}, "neighbours": {"Sr1 and Sr3": "6 P at 3.07 to 3.62 Å [SrP₆ octahedron, uneven bonds, angles 80 to 99°]", "Sr2": "5 P (1 at 3.02, 2 at 3.03 and 2 at 3.15 Å) [SrP₅ square pyramid]", "Sc": "4 P (2 at 2.57 and 2 at 2.60 Å) [ScP₄ tetrahedron, angles 100 to 115°]", "P1": "2 Sc at 2.60 Å (115° apart) and 5 Sr at 3.02 to 3.62 Å", "P2": "1 Sc at 2.57 Å and 6 Sr (5 at 3.03 to 3.08 and 1 at 3.61 Å)", "P3": "1 Sc at 2.57 Å and 6 Sr (2 at 3.07, 2 at 3.15 and 2 at 3.26 Å)"}, "shortest_distances_of_other_pairs_Å": {"Sr–Sc": 3.4, "Sr–Sr": 3.66}, "lowest_mixture_of_other_formulas": [{"formula": "Sr3P2", "space_group": "I-42d", "share_of_atoms": 0.714, "formation_energy_eV_per_atom": -1.271, "structure_is_from": "the Materials Project"}, {"formula": "ScP", "space_group": "Fm-3m", "share_of_atoms": 0.286, "formation_energy_eV_per_atom": -1.709, "structure_is_from": "the Materials Project"}], "energy_above_that_mixture_meV_per_atom": -21}, "notes_on_the_results": {"notes": ["Through its 6 P, Sr1 shares faces with 2 Sr, edges with 5 Sr and 2 Sc, and corners with 13 Sr (Sr–P–Sr 118 to 160°) and 3 Sc. Through its 5 P, Sr2 shares a face with 1 Sr, edges with 6 Sr and 2 Sc, and corners with 9 Sr (Sr–P–Sr 118 to 160°) and 2 Sc. Through its 6 P, Sr3 shares a face with 1 Sr, edges with 7 Sr and 3 Sc, and corners with 10 Sr (Sr–P–Sr 125 to 157°) and 3 Sc. Through its 4 P, Sc shares edges with 7 Sr, and corners with 8 Sr and 2 Sc (Sc–P–Sc 115°).", "The formation energy is relative to fcc Sr (ferromagnetic in r²SCAN+rVV10, unlike the real metal; the moments lower that metal by about 8 meV per Sr atom), hcp Sc (ferromagnetic in r²SCAN+rVV10, unlike the real metal; the moments lower that metal by about 40 meV per Sc atom) and black P (measured enthalpies usually start from red P or else from white P, which lies higher).", "The relaxed crystal is itself among the listed phases, one built by analogy with a form of Sr₃InP₃.", "No moments survive from a start with parallel spins.", "The band gap is indirect, from a point near k = (0.06, 0.02, 0.25) to the zone-boundary point k = (0, 0.5, 0.5). The least direct gap lies at a point near k = (0, 0, 0.12). Here k is in the reciprocal axes of the conventional cell."]}, "run_times": {"relaxation_and_ground_state": ["The learned potential PET-MAD, first guess at the structure, which DFT may not use (28 atoms): 10 s on 4 vCPUs (Intel Xeon).", "r²SCAN+rVV10 single point, 2 runs (28 atoms): 15 s (48 k-points) and 16 s (12 k-points, spin-polarised) on 16 vCPUs (AMD EPYC).", "r²SCAN+rVV10 relaxation (28 atoms, 12 k-points, 5 steps): 16 s on 16 vCPUs (AMD EPYC).", "r²SCAN+rVV10 single point with band energies, 4 runs (28 atoms, 12 k-points): from 12 s (bands at 7 k-points) to 32 s (bands at 46 k-points) on 16 vCPUs (AMD EPYC), summing to 81 s.", "Together these used 35 vCPU-minutes."]}}